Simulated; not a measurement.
{"formula": "CrSiTe3", "space_group": "R-3", "property": "one free layer's structure and bands, and the energy to peel it off the crystal", "method": {"name": "r²SCAN+rVV10, with HSE06 for the gap that is marked so", "program": "dft", "known_error": "Layers with moments or a Hubbard U are all but untested against measurement, and in our tests of r²SCAN+rVV10 on others its exfoliation energies lay within the wide scatter of measurements for three crystals and 35% under the one measurement for a fourth, the gaps of 11 monolayers were on average a fifth narrower than tunnelling spectra give on a substrate (which itself narrows them), and the ionisation energies of three dichalcogenides were within 0.15 eV of the usual values on a substrate, so that with the narrow gaps their affinities came out 0.4 to 0.6 eV too large, while wide-gap BN's ionisation energy was 1.5 eV too small. Those tests were all without HSE06."}, "notes": ["The layer's other figures leave out spin–orbit coupling.", "The free layer keeps the order of spins that it has within the crystal, and no other was tried.", "The shortest contact between the crystal's layers is Te–Te.", "The layer was relaxed with about 14 Å of vacuum between its images, keeping its symmetry, and wasn't tested for distortions or unstable vibrations. Its cell is converged to about 0.3% by its stress, with any steps made between relaxations in fixed cells.", "The space group and the ground state are the bulk crystal's, as are the sizes of the errors in the later notes, though their warnings about the method hold for the layer too.", "The remaining notes are on the crystal's structure and ground state.", "Without a U, the gap in r²SCAN+rVV10 of a compound with moments on an open d shell can be several times too narrow.", "With spin–orbit coupling a gap in r²SCAN+rVV10 is usually too narrow, so it needn't be nearer the real one than the gap without.", "r²SCAN+rVV10 can choose the wrong magnetic order, or give one to a crystal that really has none."], "caution": "Some of these results are doubtful; see the notes after them.", "values": {"exfoliation_energy_meV_per_Å2": 17.5, "exfoliation_energy_meV_per_atom": 70, "layer_band_gap_eV": 0.8, "layer_gap_is_direct": false, "layer_least_direct_gap_within_one_spin_eV": 1.07, "layer_valence_top_at": "Γ", "layer_conduction_bottom_at": "a point 0.6 of the way from Γ to K", "layer_band_gap_hse06_eV": 1.09, "layer_band_gap_with_spin_orbit_eV": 0.56, "layer_ionisation_energy_eV": 5.22, "layer_electron_affinity_eV": 4.43, "layer_magnetic_order": "ferromagnetic", "layer_net_moment_μB_per_formula_unit": 3.0, "layer_thickness_between_outermost_nuclei_Å": 3.46, "layer_strain_when_freed_percent": -0.3, "layer_spacing_in_the_crystal_Å": 6.95, "shortest_contact_between_layers_Å": 4.14}, "structure": {"free_layer": {"layer_group_in_its_standard_setting": "p-31m", "cell": {"a": 6.792, "b": 6.792, "gamma": 120.0}, "columns": ["element", "x", "y", "height_Å", "moment_within_its_sphere_μB"], "atoms": [["Cr", 0.3333, 0.6667, 0.0, 3.19], ["Cr", 0.6667, 0.3333, 0.0, 3.19], ["Si", 0.0, 0.0, -1.134, 0.02], ["Si", 0.0, 0.0, 1.134, 0.02], ["Te", 0.0, 0.3603, -1.731, -0.08], ["Te", 0.3603, 0.0, -1.731, -0.08], ["Te", 0.6397, 0.6397, -1.731, -0.08], ["Te", 0.0, 0.6397, 1.731, -0.08], ["Te", 0.3603, 0.3603, 1.731, -0.08], ["Te", 0.6397, 0.0, 1.731, -0.08]], "relaxed_in": "r²SCAN+rVV10"}, "bulk_crystal": {"cell": {"a": 6.81, "c": 20.848}, "sites": [["Cr", "6c", 0, 0, 0.166], ["Si", "6c", 0, 0, 0.4455], ["Te", "18f", 0.0023, 0.3612, 0.4174]], "relaxed_in": "r²SCAN+rVV10", "starting_structure": "a calculated one from the Materials Project"}}, "ground_state": {"method": "r²SCAN+rVV10", "program": "dft", "energy_above_hull_meV_per_atom": 0, "magnetic_order": "ferromagnetic"}, "notes_on_the_results": {"notes": ["Where the edges lie is less sure than the gap, since other valleys may come close.", "In HSE06, by the DFT code, at the same positions and without spin–orbit coupling, the layer's gap is 1.09 eV. The crystal's gap in HSE06 is 0.92 eV.", "In the DFT code's r²SCAN+rVV10, the layer's gap is 0.56 eV with spin–orbit coupling and 0.80 eV without. The run with it was started with the spins along the layer's normal."]}, "run_times": {"this_property": ["r²SCAN+rVV10 single point, 7 runs (10 atoms, 150 k-points, spin-polarised): 15 to 42 s each on 16 vCPUs, summing to 3.3 min.", "r²SCAN+rVV10 single point, 3 runs (10 atoms, spin-polarised, cell with vacuum): from 56 s (25 k-points) to 1.7 min (32 k-points) on 4 vCPUs (Intel Xeon), summing to 3.6 min.", "r²SCAN+rVV10 relaxation in a fixed cell, 3 runs (10 atoms, 25 k-points, spin-polarised, cell with vacuum): from 25 s (3 steps) to 66 s (5 steps) on 16 vCPUs, summing to 2.0 min.", "r²SCAN+rVV10 single point with band energies, 6 runs (10 atoms, 25 k-points, spin-polarised, cell with vacuum): from 18 s (bands at 38 k-points) to 72 s (bands at 42 k-points) on 16 vCPUs, summing to 3.3 min.", "HSE06 single point with band energies, 3 runs (10 atoms, spin-polarised): from 74 s (25 k-points, bands at 5 k-points) to 3.5 min (12 k-points, bands at 3 k-points, cell with vacuum) on 16 vCPUs (AMD EPYC), summing to 6.3 min.", "PBEsol+U single point, 7 runs (10 atoms, spin-polarised): from 6 s to 22 s (both of those: 16 k-points) on 4 vCPUs, summing to 97 s.", "HSE06 single point (10 atoms, 12 k-points, spin-polarised, cell with vacuum): 1.7 min on 16 vCPUs (AMD EPYC).", "PBEsol+U search for the lowest filling of the orbitals (10 atoms, 16 k-points, spin-polarised, light settings): 2.1 min on 4 vCPUs (Intel Xeon).", "r²SCAN+rVV10+SOC single point with band energies, 2 runs (10 atoms, 32 k-points, cell with vacuum): 68 s (bands at 11 k-points) and 6.2 min (with a search for the band edges) on 16 vCPUs.", "Together these used 6.9 vCPU-hours."]}}